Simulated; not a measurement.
{"formula": "SrRu(PO4)2", "space_group": "C2/m", "property": "effective masses", "method": {"name": "r²SCAN without spin–orbit coupling or phonons, as the bare bands' conductivity masses, averaged over each edge's carriers at 300 K", "program": "The DFT code and BoltzTraP2 26.3.1", "known_error": "We have no test on magnets or on bands as narrow as its electrons' and holes', whose masses depend strongly on the functional, and whose real carriers often hop as small polarons."}, "notes": ["A carrier's mass is the harmonic mean over directions.", "The distance to the next band is the least at one k-point, among the states within 0.1 eV of the edge.", "The masses are averaged over magnetic domains.", "The moments are held in their order, which a real crystal may have lost at 300 K. Another order, even of nearly the same energy, can halve or double a heavy mass.", "Values are capped at 50 mₑ. A heavier mass is only rough, and the interpolation's noise can make it far too light.", "The remaining notes are on the crystal's structure and ground state.", "r²SCAN can choose the wrong magnetic order, or give one to a crystal that really has none."], "caution": "Some of these results are doubtful; see the notes after them.", "structure": {"cell": {"a": 7.968, "b": 5.23, "c": 7.409, "beta": 94.17}, "sites": [["Sr", "2a", 0, 0, 0], ["Ru", "2c", 0, 0, 0.5], ["P", "4i", 0.3694, 0, 0.7122], ["O", "4i", 0.242, 0, 0.5458], ["O", "4i", 0.3013, 0, 0.8964], ["O", "8j", 0.019, 0.2568, 0.3015]], "relaxed_in": "r²SCAN", "starting_structure": "a calculated one, made by putting other elements into a structure from the Materials Project or the Crystallography Open Database and relaxing it with the learned potential PET-OMat"}, "values": {"electron_mass_mₑ": 9.1, "electron_masses_by_direction_mₑ": {"along a": 4.6, "along b": 10, "normal to the ab plane": "over 50"}, "electron_density_of_states_mass_mₑ": 15, "effective_density_of_conduction_states_at_300_K_per_cm3": 1.5e+21, "distance_to_the_next_conduction_band_of_its_spin_eV": 0.02, "hole_mass_mₑ": 8.4, "hole_masses_by_direction_mₑ": {"at 2° from c": 5.5, "along b": 7.2, "at 2° from the normal to the bc plane": 29}, "hole_density_of_states_mass_mₑ": 8.1, "effective_density_of_valence_states_at_300_K_per_cm3": 5.8e+20, "distance_to_the_next_valence_band_of_its_spin_eV": 0.52}, "ground_state": {"method": "r²SCAN", "program": "dft", "energy_above_hull_meV_per_atom": 5, "magnetic_order": "antiferromagnetic"}, "notes_on_the_results": {"notes": ["Electrons: 4.63 mₑ along a, 10.4 along b and 55 normal to the ab plane, with a harmonic mean of 9.08. Their density-of-states mass, with all bands and valleys, is 15.3 mₑ. At the edge's own wavevector, the next band of its spin lies 0.29 eV higher. Among the states within 0.1 eV of the edge, that vertical distance falls to about 0.02 eV.", "The gap of these bands, 0.79 eV, is well under HSE06's, 2.38, so their edges may be other states than the real ones, or have other shapes.", "The magnetic cell is twice as large as the crystal's primitive cell. That folds the bands, so the next band can be the same one, brought from another wavevector.", "The remaining notes are on the crystal's structure and ground state.", "Without a U, the gap in r²SCAN of a compound with moments on an open d shell can be several times too narrow.", "The ground state leaves out spin–orbit coupling, which is strong on Ru, and can change or remove the moments, and with them the order and any gap."]}, "run_times": {"this_property": ["r²SCAN single point with band energies, 4 runs (24 atoms, 128 k-points, spin-polarised): from 63 s (bands at 295 k-points) to 73 s (bands at 320 k-points) on 16 vCPUs (AMD EPYC), summing to 4.6 min.", "BoltzTraP2, band interpolation and Boltzmann transport (24 atoms, 6 bands, 346 irreducible k-points): 4 s on 4 vCPUs (Intel Xeon).", "Together these used 74 vCPU-minutes."]}}